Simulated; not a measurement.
{"formula": "Y6C3SeS2", "space_group": "C2/m", "property": "electric field gradients and quadrupole couplings", "method": {"name": "r²SCAN", "program": "dft", "known_error": "In our tests on 74 crystals, 83 quadrupole couplings of various elements lay typically 10% from the measured ones, and within 25% four times in five, though small ones can be far off."}, "notes": ["The gradients are for atoms at rest. Vzz is the tensor's principal value of largest size. A coupling is the size of eQVzz/h, for the isotope's tabulated quadrupole moment Q (Stone, IAEA, INDC(NDS)-0833, 2021). A site's number counts its element's sites in the structure's order."], "caution": "The crystal's structure or ground state is in some doubt; see the notes after the results.", "structure": {"cell": {"a": 16.783, "b": 3.737, "c": 7.743, "beta": 106.1}, "sites": [["Y", "4i", 0.1588, 0, 0.1048], ["Y", "4i", 0.1773, 0, 0.5625], ["Y", "4i", 0.4907, 0, 0.777], ["C", "2a", 0, 0, 0], ["C", "4i", 0.3325, 0, 0.6681], ["Se", "2c", 0, 0, 0.5], ["S", "4i", 0.3332, 0, 0.1664]], "relaxed_in": "r²SCAN", "starting_structure": "a calculated one from the Alexandria database"}, "values": {"sites": {"Y1": {"Vzz_1e21_V_per_m2": 0.95, "asymmetry": 0.36}, "Y2": {"Vzz_1e21_V_per_m2": -1.67, "asymmetry": 0.58}, "Y3": {"Vzz_1e21_V_per_m2": 1.7, "asymmetry": 0.64}, "C1": {"Vzz_1e21_V_per_m2": 0.41, "asymmetry": 0.32}, "C2": {"Vzz_1e21_V_per_m2": 0.35, "asymmetry": 0.36}, "Se": {"Vzz_1e21_V_per_m2": 2.08, "asymmetry": 0.27}, "S": {"Vzz_1e21_V_per_m2": 1.22, "asymmetry": 0.09, "Vzz_axis": "at 49° to its shortest bond (to Y)", "isotope": "33S", "quadrupole_coupling_size_MHz": 2.05, "highest_NQR_line_MHz": 1.03}}}, "ground_state": {"method": "r²SCAN", "program": "dft", "energy_above_hull_meV_per_atom": 5, "magnetic_order": "none"}, "notes_on_the_results": {"notes": ["By Löwdin's projections, S's p orbital along the axis of Vzz holds 1.59 electrons, and the two across it 1.62 each on average. These counts move charge from anions to cations, so they compare only between sites with like neighbours, and to about 0.03 electron. In our tests an imbalance of under 0.2 electron followed the gradient poorly.", "The remaining notes are on the crystal's structure and ground state.", "In r²SCAN, a gap as narrow as this crystal's is often half the real one, or less."]}, "run_times": {"this_property": ["r²SCAN single point with electric field gradients (12 atoms, 160 k-points): 15 s on 4 vCPUs (AMD EPYC).", "r²SCAN single point (12 atoms, 160 k-points): 22 s on 4 vCPUs (AMD EPYC).", "Together these used 2.5 vCPU-minutes."]}}